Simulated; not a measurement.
{"formula": "RhGeO4", "space_group": "Cmmm", "property": "magnetic ordering temperature, exchange couplings and magnons", "method": {"name": "r²SCAN linear response, with a classical Monte Carlo", "program": "The DFT code and UppASD 6.0.2"}, "notes": ["These values belong to the calculated collinear order, which may well not be the real one, and another order would have others.", "The spins are turned slightly, with all the electrons free to relax, and the energy is mapped on E = −Σ J e·e over pairs of unit vectors, so a positive J favours parallel spins.", "The Curie–Weiss temperature is much rougher than an ordering temperature, and can have the wrong sign where couplings compete.", "A coupling's neighbours are the number of such pairs that an atom of its first site has, on average.", "An element's sites are numbered as they come in the structure.", "The remaining notes are on the crystal's structure and ground state.", "Without a U, r²SCAN can turn an insulating oxide or halide with moments into a metal.", "r²SCAN can give a metal moments that are too large, or that the real one lacks, and can choose the wrong order."], "caution": "Some of these results are doubtful; see the notes after them.", "values": {"neel_temperature_K": 81, "mean_field_temperature_K": 233, "curie_weiss_temperature_K": 179, "model_keeps_the_order": true, "magnon_bandwidth_meV": 298, "fastest_magnon_speed_km_per_s": 20, "mean_spins_with_what_they_induce_μB": {"Rh": 0.88}, "chief_couplings": [{"pair": "Rh–Rh", "distance_Å": 2.98, "neighbours": 2, "spins": "parallel", "J_meV": 29.4}, {"pair": "Rh–Rh", "distance_Å": 4.48, "neighbours": 4, "spins": "half opposed", "J_meV": -2.0}, {"pair": "Rh–Rh", "distance_Å": 5.38, "neighbours": 4, "spins": "parallel", "J_meV": 0.33}, {"pair": "Rh–Rh", "distance_Å": 5.38, "neighbours": 4, "spins": "opposed", "J_meV": 0.12}, {"pair": "Rh–Rh", "distance_Å": 5.96, "neighbours": 2, "spins": "parallel", "J_meV": -3.0}, {"pair": "Rh–Rh", "distance_Å": 6.34, "neighbours": 2, "spins": "opposed", "J_meV": -1.1}, {"pair": "Rh–Rh", "distance_Å": 8.95, "neighbours": 2, "spins": "parallel", "J_meV": 1.1}, {"pair": "Rh–Rh", "distance_Å": 8.95, "neighbours": 2, "spins": "parallel", "J_meV": 0.8}, {"pair": "Rh–Rh", "distance_Å": 8.95, "neighbours": 2, "spins": "parallel", "J_meV": 0.0}]}, "structure": {"cell": {"a": 6.317, "b": 6.34, "c": 2.979}, "sites": [["Rh", "2a", 0, 0, 0], ["Ge", "2c", 0.5, 0, 0.5], ["O", "4h", 0.2008, 0, 0.5], ["O", "4i", 0, 0.3132, 0]], "relaxed_in": "r²SCAN", "starting_structure": "a calculated one from the Open Quantum Materials Database"}, "ground_state": {"method": "r²SCAN", "program": "dft", "energy_above_hull_meV_per_atom": 69, "magnetic_order": "antiferromagnetic"}, "notes_on_the_results": {"notes": ["An oxide or a halide without a gap is often a false metal, whose couplings can be far from the real crystal's.", "In this calculation it is a metal. The moment on O1 (0.15 μB) counts as induced, and not as a spin. Induced moments are by Hirshfeld's partitioning.", "All of one atom's couplings add up to: Rh +58.2 meV. In such a sum each counts as positive where it favours this order. The model fades them out between 12 and 24 Å, and each sum is of the faded ones, though the chief couplings are given whole. Pairs that the crystal's symmetry relates have different couplings in this order, which no Heisenberg model on a rigid lattice would give. The couplings are therefore averaged, and then add up to: Rh +60.1 meV. In the model, parallel spins lie 6.9 meV per spin above this order, with the structure held.", "In the model this order is stable against every small turn, so no spiral, canting or other order lies lower. That is for the averaged couplings. With those that were calculated, a small turn lowers this order's energy. But the DFT code, with all the couplings that its k-mesh gives and none faded out, warned that the order is unstable. So it is doubtful that the order holds, though the model keeps it.", "Moments this small change their size as they turn, which the model leaves out, so the temperatures may be wrong by a factor of two or more.", "The magnons are from linear spin-wave theory without anisotropy. The long waves' speed in the slowest direction couldn't be settled. The higher magnons would be broadened by the electrons' spin flips. The model holds these small moments at a fixed size, so its magnons may be far off.", "The response is on a k-mesh of 810 points, with a smearing of 0.1 eV.", "A metal's distant couplings converge slowly. In our test on 142 metals of up to 16 atoms, by the force theorem, a k-mesh 1.5 times as fine, with the couplings faded out by 36 Å, changed the mean-field temperature by a median 1%. It changed those stiffnesses and magnon speeds that we would give as values by a median 3%, and one in ten by over 14%, and it reversed the order's stability against small turns in 9 of the metals.", "The remaining notes are on the crystal's structure and ground state.", "Another structure of this formula, one from Alexandria in space group I4_1md, lies 47 meV per atom below the crystal.", "The ground state leaves out spin–orbit coupling, which is strong on Rh, and can change or remove the moments, and with them the order and any gap."]}, "run_times": {"this_property": ["r²SCAN single point (12 atoms, 120 k-points, spin-polarised, light settings): 13 s on 4 vCPUs (Intel Xeon).", "r²SCAN single point with exchange couplings (12 atoms, 810 k-points, spin-polarised): 4.8 min on 8 vCPUs (Intel Xeon).", "UppASD, classical Heisenberg Monte Carlo temperature scan with the model's ground state and spin waves (2 spins and 952 couplings per cell, supercells of some thousands of spins): 6.4 min on 2 vCPUs (AMD EPYC).", "Together these used 52 vCPU-minutes."]}}